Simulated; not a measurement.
{"formula": "GeAsS", "space_group": "Pnna", "property": "point defect", "of": {"defect": "N on S's site"}, "method": {"name": "HSE06 supercell at one k-point, with the atoms held where r²SCAN+rVV10 left them after a search in PBEsol, and corrected for its size", "program": "VASP 6.6.1, with our DFT code for the band gap and the permittivities, and pydefect 0.10.1 for the correction", "known_error": "Only two deep acceptors' levels were checked, which were 0.06 and 0.13 eV deeper than measured."}, "notes": ["Charges from +1 to −1 were calculated, in a supercell of 48 atoms whose images lie 10.0 Å apart. There, at one mean-value k-point, away from Γ, VASP relaxed seven defect structures with PBEsol, and then, with r²SCAN+rVV10, the best at each charge that the defect held. A relaxation stops, often at its first step in the second functional, once it is predicted to gain under 4 meV more in the first or 8 meV in the second, and that gain is counted. One that runs out of steps may have up to 50 meV left. The size correction (after Kumagai and Oba) uses a static permittivity of 6.8 to 12.2 by axis.", "Only the nearest neighbours are listed, so longer bonds may be left out.", "The remaining notes are on the crystal's structure and ground state.", "The gap in r²SCAN+rVV10 is typically 20 to 30% too narrow, by our tests."], "caution": "Some of these results are doubtful; see the notes after them.", "values": {"host_band_gap_eV": 2.59, "stable_charges": [0, -1], "transition_levels": [{"charges": "0/-1", "above_valence_band_eV": 0.96, "below_conduction_band_eV": 1.63}]}, "structure": {"cell": {"a": 4.981, "b": 10.004, "c": 11.635}, "sites": [["Ge", "4c", 0.25, 0, 0.2373], ["Ge", "4d", 0.6909, 0.25, 0.25], ["As", "8e", 0.0814, 0.5897, 0.8751], ["S", "8e", 0.0743, 0.651, 0.3811]], "relaxed_in": "r²SCAN+rVV10", "starting_structure": "a guess, made by putting other elements into another crystal's structure, and relaxing or resizing it with learned potentials"}, "ground_state": {"method": "r²SCAN+rVV10", "program": "our DFT code", "energy_above_hull_meV_per_atom": 0, "magnetic_order": "none"}, "notes_on_the_results": {"notes": ["VASP then ran HSE06 on three of the defect's structures and on the perfect cell, with the atoms held. Those are the states that were stable in r²SCAN or might become so, and the hybrid hasn't tested any other charge. The valence-band top is the perfect cell's highest level, moved by r²SCAN's step from its k-point to the true top, and the gap of 2.6 eV is HSE06's by our DFT code.", "As the Fermi level rises through the gap, the defect's charge goes from 0 to −1. (0/−1) lies 0.96 eV above the valence-band top and 1.63 eV below the conduction-band bottom. No positive state was found to be stable in the gap (though the crossing (+1/0) lies only 0.30 eV inside the valence band).", "Counting from the valence-band top, the study from r²SCAN+rVV10's energies, in the same gap, has (0/−1) at 0.89 eV.", "At a charge of −1, it has 2 Ge at 1.81 Å, where S had 2 Ge at 2.24 Å, and lies 0.4 Å off the site. At a charge of 0, with one unpaired electron and 71% of the atoms' spin on one N, it has 2 Ge at 1.84 to 1.87 Å, where S had 2 Ge at 2.24 Å, and lies 0.6 Å off the site.", "HSE06 often makes so wide a gap too narrow, by a few tenths of an eV or, in the widest, by over 2 eV, so levels may lie further from one edge or both than is given, and one just inside the true gap may be missed."]}, "run_times": {"this_property": ["Our DFT code, r²SCAN single point (24 atoms, 16 k-points): 14 s on 4 vCPUs (AMD EPYC).", "Our DFT code, r²SCAN single point (24 atoms, 72 k-points): 11 s on 16 vCPUs (AMD EPYC).", "Our DFT code, r²SCAN single point with band energies, 3 runs (24 atoms, 16 k-points): from 9 s (bands at 20 k-points) to 19 s (bands at 53 k-points) on 16 vCPUs (AMD EPYC), summing to 42 s.", "Our DFT code, r²SCAN single point with band energies, 2 runs (24 atoms): 21 s (16 k-points, bands at 10 k-points) and 26 s (32 k-points, bands at 4 k-points) on 4 vCPUs (AMD EPYC).", "Our DFT code, HSE06 single point with band energies (24 atoms, 20 k-points, bands at 5 k-points): 3.6 min on 32 vCPUs (AMD EPYC).", "Our DFT code, r²SCAN DFPT Γ-point phonons, permittivity and Born charges with their ground state (24 atoms, 36 k-points, further k-points of its own for the field's response): 3.0 min on 16 vCPUs (AMD EPYC).", "pydefect, finite-size charge corrections, 8 runs: 2 to 3 s each on 4 vCPUs (AMD EPYC), summing to 17 s.", "Its runs, timed or not, include those on the perfect crystal, and the semilocal search for the defect's structures."]}}